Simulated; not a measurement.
{"formula": "Ba2HfSe2S2", "space_group": "I4/mmm", "property": "point defect", "of": {"defect": "Al on Hf's site"}, "method": {"name": "r²SCAN+rVV10 supercell at one k-point, searched from several starting structures in PBEsol, corrected for its size, and set against HSE06's band edges", "program": "VASP 6.6.1, with our DFT code for the band edges and the permittivity, and pydefect 0.10.1 for the correction", "known_error": "Twenty-four acceptors' levels were 0.26 eV from measured ones on average, and mostly too deep, and localised holes were up to 0.8 eV too deep; formation energies were 0.5 eV off for Schottky and Frenkel pairs, nearly all in halides, and a like calculation of neutral oxygen vacancies was 0.8 eV off."}, "notes": ["Charges from +1 to −1 were calculated, in a supercell of 56 atoms whose images lie 9.9 Å apart. There, at one mean-value k-point, away from Γ, VASP relaxed nine defect structures with PBEsol, and then, with r²SCAN+rVV10, the best at each charge that the defect held. A relaxation stops, often at its first step in the second functional, once it is predicted to gain under 4 meV more in the first or 8 meV in the second, and that gain is counted. One that runs out of steps may have up to 50 meV left. The size correction (after Kumagai and Oba) uses a static permittivity of 17 to 30 by axis.", "Only the nearest neighbours are listed, so longer bonds may be left out.", "The remaining notes are on the crystal's structure and ground state.", "With spin–orbit coupling a gap in r²SCAN+rVV10 is usually too narrow, so it needn't be nearer the real one than the gap without."], "caution": "Some of these results are doubtful; see the notes after them.", "values": {"host_band_gap_eV": 1.41, "stable_charges": [0, -1], "further_charges_may_be_stable": true, "transition_levels": [{"charges": "0/-1", "above_valence_band_eV": 0.41, "below_conduction_band_eV": 0.99, "kind": "hole localised at the defect"}], "formation_energy_with_fermi_level_at_valence_band_top_eV": {"0": 1.14, "-1": 1.56}, "formation_energy_with_fermi_level_in_mid_gap_eV": 0.85, "growth_for_these_energies": {"favours_the_defect": "most", "chemical_potentials_from_elements_at_0_K_eV": {"Al": -2.85, "Hf": -5.04}, "in_equilibrium_with": ["solid BaSe from the Materials Project", "solid BaSe₃ from the Materials Project", "solid BaAl₂S₄ from OQMD"]}, "unpaired_electrons": {"0": 1, "-1": 0}, "capture_of_a_carrier": {"charge_before": 0, "captures": "electron", "zero_phonon_line_eV": 0.99, "relaxation_energy_eV": 0.56, "mean_phonon_energy_meV": 23, "huang_rhys_factor": 24.4, "classical_barrier_to_nonradiative_capture_eV": 0.08, "emission_peak_if_radiative_eV": 0.43, "emission_width_at_300_K_eV": 0.41}}, "structure": {"cell": {"a": 4.939, "c": 16.352}, "sites": [["Ba", "4e", 0, 0, 0.3611], ["Hf", "2a", 0, 0, 0], ["Se", "4e", 0, 0, 0.1644], ["S", "4c", 0, 0.5, 0]], "relaxed_in": "r²SCAN+rVV10", "starting_structure": "a calculated one from the Alexandria database"}, "ground_state": {"method": "r²SCAN+rVV10", "program": "our DFT code", "energy_above_hull_meV_per_atom": 0, "magnetic_order": "none"}, "notes_on_the_results": {"notes": ["Aligned by the mean electrostatic potential, HSE06's valence-band top lies 0.30 eV below r²SCAN+rVV10's, and its conduction-band bottom 0.11 eV above r²SCAN+rVV10's, whose gap is 0.99 eV with the supercell's settings. These values leave out spin–orbit coupling, which narrows the ground state's gap by 0.11 eV. Unless it is said below, a deep level stays put while those edges move, so its depth changes by that edge's shift.", "At the level (0/−1) the hole is localised on and around one Se (one with 1 Al and 5 Ba neighbours). Its energy is taken from the orbital that it empties, in the distorted cell with that orbital filled, since r²SCAN would spread it out, and moves with the valence-band top from r²SCAN to HSE06. It isn't known whether the defect can turn positive, since no starting structure put a second hole into the first one's distortion.", "At a charge of −1, it has 4 S at 2.44 Å and 2 Se at 2.60 Å, where Hf had 4 S at 2.47 Å and 2 Se at 2.69 Å. At a charge of 0 the defect has the localised hole. 38% of its orbital is on one Se, with 30% on one S and 10% on another Se, up to 6.9 Å away. The first Se's bond to Al, of 2.61 Å, hardly changes, and its 5 bonds to Ba, of 3.25 to 3.47 Å, change by between −0.03 and +0.18 Å. The Se moves 0.20 Å relative to those neighbours.", "At a charge of 0 the defect can capture an electron from the conduction-band bottom, which frees 0.99 eV. The atoms then move, by 3.9 amu^½ Å in mass-weighted distance, and give 0.56 eV to phonons, so the emission peaks at 0.43 eV. Of that relaxation, 0.16 eV is the correction for the cell's size, mostly for the ions' polarisation beyond it. The motion and its forces are only those within the cell. By the forces that set off that motion, the phonons' mean energy is 23 meV, and so the Huang–Rhys factor is 24. That makes the band 0.27 eV wide at half its height in the cold, and 0.41 eV at 300 K. The two states' parabolas cross 0.08 eV up, which is the classical barrier to capture without light. Any error in HSE06's gap passes into these energies. Stiff modes rule the phonons' mean energy, so the Huang–Rhys factor is a lower bound. In our tests in GaN, this method's emission peaks were 0.15 to 0.9 eV too low.", "Whether the perfect crystal traps a hole as deeply isn't known.", "The remaining notes are on the crystal's structure and ground state.", "At its size, the gap in r²SCAN+rVV10 is typically 20 to 40% too narrow, by our tests, and can be under half the real one."]}, "run_times": {"this_property": ["Our DFT code, r²SCAN single point, 2 runs (7 atoms): 9 s (75 k-points) and 11 s (243 k-points) on 4 vCPUs (AMD EPYC).", "Our DFT code, r²SCAN single point with band energies, 2 runs (7 atoms, 147 k-points): 10 s (bands at 7 k-points) and 16 s (bands at 65 k-points) on 4 vCPUs (AMD EPYC).", "Our DFT code, HSE06 single point with band energies (7 atoms, 72 k-points, bands at 1 k-point): 33 s on 16 vCPUs (AMD EPYC).", "Our DFT code, r²SCAN single point with band energies (7 atoms, 147 k-points, bands at 4 k-points): 15 s on 4 vCPUs (Intel Xeon).", "Our DFT code, r²SCAN DFPT Γ-point phonons, permittivity and Born charges with their ground state (7 atoms, 147 k-points, further k-points of its own for the field's response): 24 s on 16 vCPUs (AMD EPYC).", "pydefect, finite-size charge corrections, 16 runs: 2 to 3 s each on 4 vCPUs, summing to 35 s.", "Its runs, timed or not, include those on the perfect crystal, and any on an element, but not those behind its hull of competing phases."]}}